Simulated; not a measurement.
{"formula": "NaAgPdSe2", "space_group": "Cmc2_1", "property": "effective masses", "method": {"name": "r²SCAN without spin–orbit coupling or phonons, as the bare bands' conductivity masses, averaged over each edge's carriers at 300 K", "program": "The DFT code and BoltzTraP2 26.3.1", "known_error": "Our tests don't cover masses that fail their checks, or that are from a gap under 0.1 eV."}, "notes": ["Carrier masses, by BoltzTraP2 on the DFT code's bands in r²SCAN without spin–orbit coupling, whose gap is 0.06 eV. They are averaged over the carriers in all of a band edge's valleys at 300 K, with one relaxation time. Below, k is in the reciprocal axes of the conventional cell. The figures in these notes are only a guide, and aren't given as values.", "The remaining notes are on the crystal's structure and ground state.", "r²SCAN puts Cu's and Ag's filled d levels too high, so such a compound's gap is typically 0.6 to 1.1 eV too narrow, and can close."], "caution": "Some of these results are doubtful; see the notes after them.", "values": {"electron_mass_mₑ": null, "hole_mass_mₑ": null}, "structure": {"cell": {"a": 3.681, "b": 10.956, "c": 10.366}, "sites": [["Na", "4a", 0, 0.1726, 0], ["Ag", "4a", 0, 0.4403, 0.2275], ["Pd", "4a", 0, 0.1377, 0.3408], ["Se", "4a", 0, 0.2607, 0.718], ["Se", "4a", 0, 0.4563, 0.9675]], "relaxed_in": "r²SCAN", "starting_structure": "a calculated one, made by putting other elements into a structure from the Materials Project or the Crystallography Open Database and relaxing it with the learned potential PET-OMat"}, "ground_state": {"method": "r²SCAN", "program": "dft", "energy_above_hull_meV_per_atom": 20, "magnetic_order": "none"}, "notes_on_the_results": {"notes": ["Electrons, whose edge lies at a point near k = (0.26, 0.48, 0): 0.26 mₑ along a, 0.85 along b and 0.98 along c, with a harmonic mean of 0.49. Their density-of-states mass, with all bands and valleys, is 1.40 mₑ. At the edge's own wavevector, the next band lies 0.65 eV higher. Among the states within 0.1 eV of the edge, that vertical distance falls to about 0.34 eV.", "Holes, whose edge lies at the zone-boundary point k = (0, 1, 0): 0.38 mₑ along b, 0.59 along c and 0.90 along a, with a harmonic mean of 0.55. Their density-of-states mass, with all bands and valleys, is 0.58 mₑ. At the edge's own wavevector, the next band lies 0.72 eV lower. Among the states within 0.1 eV of the edge, that vertical distance falls to about 0.61 eV.", "With a gap under 0.1 eV the masses are unsure, since a slight error in the levels could close it, or change a light mass greatly."]}, "run_times": {"this_property": ["r²SCAN single point with band energies, 2 runs (10 atoms, 96 k-points): 28 s (bands at 1 k-point) and 60 s (bands at 66 k-points) on 4 vCPUs (Intel Xeon).", "r²SCAN single point with band energies, 5 runs (10 atoms, 96 k-points): from 35 s (bands at 263 k-points) to 61 s (bands at 264 k-points) on 16 vCPUs (Intel Xeon), summing to 3.7 min.", "BoltzTraP2, band interpolation and Boltzmann transport (10 atoms, 3 bands, 825 irreducible k-points): 23 s on 4 vCPUs (AMD EPYC).", "Together these used 67 vCPU-minutes."]}}